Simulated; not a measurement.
{"formula": "LaPdSnGe", "space_group": "Cmcm", "property": "relaxed structure and formation energy", "method": {"name": "r²SCAN", "program": "dft", "known_error": "On alloys and other crystals with few anions or none in our tests, it missed measured formation enthalpies by 0.05 eV per atom and volumes by 1.5% on average. Its competing phases and elements may have used any of our builds. Put on one zero, their energies agreed within 0.13 meV per atom in nine of ten, but about one magnetic run in fifty ended in another state."}, "notes": ["A learned potential took the relaxation's first steps, and DFT finished it. No distortion of lower symmetry was looked for, except any that an order of spins or orbitals brings, so the crystal may be unstable against one.", "The values with spin–orbit coupling rest on a further run, with no atom moved. All the others leave it out.", "The hull is built from a list of measured and predicted phases of these elements, in the same method. Most of those were relaxed by a learned potential and then loosely by DFT, which in a few left the potential's cell as it was.", "In our tests the cohesive energies of 22 transition metals missed by 0.4 eV per atom on average, and a compound carries its elements' errors in proportion.", "The states at the Fermi level are averaged over about 0.1 eV.", "Our list of phases has no other structure of this formula, so none was compared.", "r²SCAN puts grey tin, the reference for Sn, about 0.1 eV per atom too far below white tin, the metal (against the real difference in Mehl et al., arXiv:2010.07168). So a metal's formation energy can be about 0.1 eV too high for each Sn atom, as our fit to measured intermetallics also finds, with a wide scatter. That changes its energy above the hull only where elemental Sn is a competing phase."], "structure": {"cell": {"a": 4.501, "b": 18.257, "c": 4.574}, "sites": [["La", "4c", 0, 0.12, 0.25], ["Pd", "4c", 0, 0.3118, 0.25], ["Sn", "4c", 0, 0.4554, 0.25], ["Ge", "4c", 0, 0.7485, 0.25]], "relaxed_in": "r²SCAN", "before_relaxation": {"source": "a calculated one from the Open Quantum Materials Database", "space_group": "Cmcm", "cell": {"a": 4.491, "b": 18.379, "c": 4.619}, "sites": [["La", "4c", 0, 0.1196, 0.25], ["Pd", "4c", 0, 0.3127, 0.25], ["Sn", "4c", 0, 0.4558, 0.25], ["Ge", "4c", 0, 0.7477, 0.25]]}}, "values": {"formation_energy_eV_per_atom": -0.852, "energy_above_hull_meV_per_atom": 17, "cohesive_energy_eV_per_atom": 4.64, "band_gap_eV": 0.0, "states_at_fermi_level_per_eV_per_atom": 0.38, "unenhanced_sommerfeld_coefficient_mJ_per_K2_per_mol_of_atoms": 0.89, "density_g_per_cm3": 7.72, "volume_Å3_per_atom": 23.49, "magnetic_order": "none", "formation_energy_with_spin_orbit_eV_per_atom": -0.852, "band_gap_with_spin_orbit_eV": 0.0, "states_at_fermi_level_with_spin_orbit_per_eV_per_atom": 0.38, "dimensions_of_bonding": 3, "is_polar": false, "nearest_neighbours_Å": {"Pd–Ge": 2.53, "Pd–Sn": 2.62, "La–Ge": 3.25}, "neighbours": {"La": "4 Ge (2 at 3.25 and 2 at 3.32 Å), 5 Pd (4 at 3.44 and 1 at 3.50 Å) and 6 Sn (4 at 3.49 and 2 at 3.75 Å)", "Pd": "4 Ge (2 at 2.53 and 2 at 2.54 Å), 1 Sn at 2.62 Å and 5 La (4 at 3.44 and 1 at 3.50 Å)", "Sn": "1 Pd at 2.62 Å, 2 Sn at 2.81 Å and 6 La (4 at 3.49 and 2 at 3.75 Å)", "Ge": "4 Pd (2 at 2.53 and 2 at 2.54 Å), 4 Ge at 3.21 Å and 4 La (2 at 3.25 and 2 at 3.32 Å)"}, "shortest_distances_of_other_pairs_Å": {"Pd–Pd": 3.92}, "lowest_mixture_of_other_formulas": [{"formula": "La3Pd4Sn6", "space_group": "Pnma", "share_of_atoms": 0.406, "formation_energy_eV_per_atom": -0.867, "structure_is_from": "the Materials Project"}, {"formula": "LaPdGe2", "space_group": "Cmcm", "share_of_atoms": 0.375, "formation_energy_eV_per_atom": -0.885, "structure_is_by_analogy": true}, {"formula": "La2PdGe3", "space_group": "Fmmm", "share_of_atoms": 0.125, "formation_energy_eV_per_atom": -0.979, "structure_is_from": "Alexandria"}, {"formula": "La2PdSn6", "space_group": "Cmce", "share_of_atoms": 0.094, "formation_energy_eV_per_atom": -0.668, "structure_is_by_analogy": true}], "energy_above_that_mixture_meV_per_atom": 17}, "notes_on_the_results": {"notes": ["The formation energy is relative to double hcp La, fcc Pd (ferromagnetic in r²SCAN, unlike the real metal; the moments lower that metal by about 10 meV per Pd atom), grey Sn and diamond Ge.", "No lower state came from starting with parallel or opposed spins."]}, "run_times": {"relaxation_and_ground_state": ["The learned potential PET-MAD, first guess at the structure, which DFT may not use (8 atoms): 15 s on 4 vCPUs (AMD EPYC).", "r²SCAN single point, 8 runs (8 atoms): from 11 s (160 k-points, light settings) to 31 s (560 k-points) on 4 vCPUs (AMD EPYC), summing to 2.5 min.", "r²SCAN single point, 4 runs (16 atoms, spin-polarised, light settings): from 11 s (80 k-points) to 21 s (144 k-points) on 16 vCPUs (AMD EPYC), summing to 56 s.", "r²SCAN relaxation, 2 runs (8 atoms): 16 s (560 k-points, 4 steps) and 17 s (216 k-points, 6 steps) on 16 vCPUs (AMD EPYC).", "r²SCAN single point with band energies (8 atoms, 280 k-points, bands at 214 k-points): 9 s on 16 vCPUs (AMD EPYC).", "r²SCAN single point with density of states (8 atoms, 100 k-points, 800-point k-mesh for the density of states): 23 s on 4 vCPUs (AMD EPYC).", "r²SCAN+SOC single point with density of states (8 atoms, 100 k-points, 800-point k-mesh for the density of states): 27 s on 16 vCPUs (AMD EPYC).", "Together these used 46 vCPU-minutes."]}}